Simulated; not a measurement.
{"formula": "Cs2Ag2HfS4", "space_group": "C222", "property": "band gap", "method": {"name": "HSE06, without phonons or spin–orbit coupling, but for the values that name the coupling", "program": "dft", "known_error": "In our tests on nine compounds of Cu with an early transition metal, HSE06 was usually too wide, by 0.3 eV on average, and in two such oxides of Ag it was within 0.25."}, "notes": ["The change that spin–orbit coupling makes to the gap is from HSE06 made self-consistent with it.", "Coordinates of k are in the reciprocal axes of the conventional cell."], "values": {"band_gap_eV": 3.16, "gap_type": "indirect", "valence_top_at": "zone-boundary point k = (0.5, 0.5, 0.5)", "conduction_bottom_at": "zone-boundary point k = (0, 1, 0)", "least_direct_gap_eV": 3.66, "least_direct_gap_at": "Γ", "band_gap_with_spin_orbit_eV": 3.15, "least_direct_gap_with_spin_orbit_eV": 3.64}, "structure": {"cell": {"a": 6.102, "b": 13.798, "c": 6.087}, "sites": [["Cs", "4k", 0.25, 0.25, 0.2731], ["Ag", "2a", 0, 0, 0], ["Ag", "2c", 0.5, 0, 0.5], ["Hf", "2b", 0, 0.5, 0], ["S", "8l", 0.2262, 0.3979, 0.7752]], "relaxed_in": "r²SCAN+rVV10", "starting_structure": "a calculated one, made by putting other elements into a structure from the Materials Project or the Crystallography Open Database and relaxing it with the learned potential PET-OMat"}, "ground_state": {"method": "r²SCAN+rVV10", "program": "dft", "energy_above_hull_meV_per_atom": 0, "band_gap_eV": 2.54, "band_gap_with_spin_orbit_eV": 2.53, "magnetic_order": "none"}, "run_times": {"this_property": ["HSE06 single point with band energies, 2 runs (9 atoms): 10 s (3×3×3 k-mesh, bands at 3 k-points) and 15 s (36 k-points, bands at 2 k-points) on 16 vCPUs (AMD EPYC).", "HSE06+SOC single point with band energies (9 atoms, 3×3×3 k-mesh, bands at 3 k-points): 68 s on 16 vCPUs (AMD EPYC).", "Together these used 25 vCPU-minutes."]}}